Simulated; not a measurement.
{"formula": "CuAuGa2O4", "space_group": "P-6m2", "property": "point defect", "of": {"defect": "Au vacancy"}, "method": {"name": "HSE06 supercell at one k-point, with the atoms held where r²SCAN left them after a search in PBEsol, and corrected for its size", "program": "VASP 6.6.1, with our DFT code for the band gap and the permittivities, and pydefect 0.10.1 for the correction"}, "notes": ["Charges from +1 to −1 were calculated, in a supercell of 96 atoms whose images lie 10.3 Å apart. There, at one mean-value k-point, away from Γ, VASP relaxed seven defect structures with PBEsol, and then, with r²SCAN, the best at each charge that the defect held. A relaxation stops, often at its first step in the second functional, once it is predicted to gain under 4 meV more in the first or 8 meV in the second, and that gain is counted. One that runs out of steps may have up to 50 meV left. The size correction (after Kumagai and Oba) uses a static permittivity of 8.1 to 12.3 by axis.", "The remaining notes are on the crystal's structure and ground state.", "r²SCAN binds monovalent Cu in oxides too weakly against divalent Cu and the metal, by about 0.1 eV for each Cu atom in our test against measurement. So it makes Cu₂O unstable against CuO and Cu, though the real one is stable.", "r²SCAN puts Cu's and Ag's filled d levels too high, so such a compound's gap is typically 0.8 to 1.5 eV too narrow, and can close."], "caution": "Some of these results are doubtful; see the notes after them.", "values": {"host_band_gap_eV": 1.49, "stable_charges": [0, -1], "transition_levels": [{"charges": "0/-1", "above_valence_band_eV": null, "below_conduction_band_eV": null}]}, "structure": {"cell": {"a": 2.986, "c": 11.879}, "sites": [["Cu", "1a", 0, 0, 0], ["Au", "1d", "1/3", "2/3", 0.5], ["Ga", "2i", "2/3", "1/3", 0.2402], ["O", "2g", 0, 0, 0.1556], ["O", "2h", "1/3", "2/3", 0.3236]], "relaxed_in": "r²SCAN", "starting_structure": "a calculated one from the Open Quantum Materials Database"}, "ground_state": {"method": "r²SCAN", "program": "our DFT code", "energy_above_hull_meV_per_atom": 77, "magnetic_order": "none"}, "notes_on_the_results": {"notes": ["VASP then ran HSE06 on three of the defect's structures and on the perfect cell, with the atoms held. Those are the states that were stable in r²SCAN or might become so, and the hybrid hasn't tested any other charge. The valence-band top is the perfect cell's highest level, moved by r²SCAN's step from its k-point to the true top, and the gap of 1.5 eV is HSE06's by our DFT code. These values leave out spin–orbit coupling, which narrows the ground state's gap by 0.09 eV.", "A carrier is widely spread in the hybrid. In so small a cell its exchange with itself and the size correction then make its level too deep, so that isn't settled. In our tests such acceptors came out 0.15 to 0.35 eV deeper than measured.", "As the Fermi level rises through the gap, the defect's charge goes from 0 to −1. (0/−1) isn't settled, and came out 0.31 eV above the valence-band top and 1.18 eV below the conduction-band bottom. No positive state was found to be stable in the gap (though the crossing (+1/0) lies only 0.29 eV inside the valence band).", "Counting from the valence-band top, the study from r²SCAN's energies, in the same gap, has (0/−1) shallow, about 0.058 eV from the valence-band top by a hydrogen-like model.", "At a charge of −1, its 2 nearest O (at first 2.10 Å away) move about 0.05 Å outwards. At a charge of 0, with one unpaired electron, its 2 nearest O (at first 2.10 Å away) move about 0.05 Å outwards.", "At a charge of 0 a carrier has a wide orbital, which in so small a cell gains up to 0.12 eV too much by exchange with itself, so it may be bound that much less."], "on_the_method": {"known_error": "This sort of defect wasn't checked systematically, but donors' levels deeper than 0.1 eV were 0.3 eV from measured ones on average, and anion vacancies' 0.5 eV."}}, "run_times": {"this_property": ["Our DFT code, r²SCAN single point (8 atoms, 128 k-points): 10 s on 4 vCPUs (Intel Xeon).", "Our DFT code, HSE06 single point with band energies (8 atoms, 243 k-points, bands at 2 k-points): 48 s on 16 vCPUs (Intel Xeon).", "Our DFT code, r²SCAN single point with band energies (8 atoms, 300 k-points, bands at 4 k-points): 9 s on 4 vCPUs (Intel Xeon).", "Our DFT code, r²SCAN DFPT Γ-point phonons, permittivity and Born charges with their ground state (8 atoms, 243 k-points, further k-points of its own for the field's response): 52 s on 16 vCPUs (Intel Xeon).", "pydefect, finite-size charge corrections, 9 runs: 2 to 4 s each on 4 vCPUs (Intel Xeon), summing to 27 s.", "Its runs, timed or not, include those on the perfect crystal, and the semilocal search for the defect's structures."]}}